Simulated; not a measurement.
{"step": "Ru(C2H5)Cp(CO)2* → Ru(CH3CH)Cp(CO)2* + H*", "covered_by": "C2H5*, 8 in the cell, or 5.0 a nm²", "abbreviations": {"Cp": "cyclopentadienyl, C5H5"}, "face": "Ru(0001)", "about": "Part of a network of reactions for the thermal atomic layer deposition of Ru on itself. The slab was cut from the crystal at rev-vdW-DF2's lattice (a = 2.711, c = 4.276 Å), and is 6.4 Å thick, with its lowest 50% of atoms held. In rev-vdW-DF2's tests of this slab with Cl, CO and an adatom, a finer k-mesh than the energies' moved an energy of adsorption by up to 0.01 eV (0.5%), a wider cell (where the site was the same) by 0.01 eV (0.6%), and more held layers by 0.07 eV (3.3%), where the percentages are of those energies' mean size.", "method": "Plane-wave PAW DFT in our DFT code. rev-vdW-DF2 made the structures and vibrations, from starts that learned potentials proposed, and r²SCAN+rVV10, optB88-vdW and RPBE are single points on those structures. optB88-vdW is close kin to rev-vdW-DF2, so their agreement shows little. RPBE has no dispersion, so it binds large fragments too weakly, to the slab and to each other. A star marks what is adsorbed. Energies are electronic, with no zero-point energy unless they say so. PET-MAD ran with D3 dispersion. The slab is Ru100, with its lowest 50 atoms held, in a cell of 1.59 nm² by 25 Å, with a dipole correction. Its k-mesh is 2×2 shifted for structures and 3×3 shifted for energies, which are extrapolated from a Gaussian smearing of 0.2 eV. Each energy had a search for lower electronic states. rev-vdW-DF2's also tested for a magnet, and the other methods have spin only where it found one. In a bond or a structure the slab's atoms are marked (s) and the layer's (l), and z is from the slab's highest atom under the layer alone. Atoms count as bonded within 1.22 times the sum of their covalent radii plus 0.1 Å, and hollows of different stacking aren't told apart. Wavenumbers are with the slab held still, so by the reduced mass the stretch of a bond to one of its atoms is too low, by up to about half where that atom is much the lighter. The layer is held still too, so the stretch of a heavy atom's bond to one of its light atoms can be several times too low. The layer's copies are spectators, and whatever the equation names is added to them. Every structure has that same count, which stay whole on the slab but are arranged anew, and its energy is taken against the layer alone, as its own search arranged it, which needn't be the lowest way. What is added can squeeze the spectators into the rest of a small cell, which can cost more than on a wide face at this coverage. Only a metal atom that is added, bare or in a complex, may bond to spectators, and not if one of its ligands is their like. Any other bond to one counts as another species, and so as another step. Whether such a layer would form, or last at a process's temperature, isn't tested here. Each reactant and product is at its lowest found, in a cell of its own with the whole layer. But Ru(C2H5)Cp(CO)2* was sought by landing the free molecule, so a lower form may lie behind a barrier. A path may pass through such a form, and the values still count from the given one.", "the_layer_alone_in_rev-vdW-DF2": {"copies_by_their_bonds": {"C to 3 Ru; H to 1 Ru (×2)": 6, "C to 1 Ru": 1, "C to 3 Ru; H to 1 Ru": 1}}, "search": "The learned potential PET-MAD began 18 scans and 40 guesses with the bonds half made, tried tops in 64 further arrangements of the spectators, and refined the lowest. DFT tried 3 of its lowest paths, and a lower one may exist. Moves between sites, of the spectators too, are taken to be faster than the step.", "known_errors": ["Against 15 barriers of small molecules on Ru, Rh, Ir and NiAl, derived from measurements (three are those of functionals that match molecular beams, one of them RPBE), the mean absolute error was 0.41 eV (46% of the mean size) in rev-vdW-DF2, 0.50 (55%) in r²SCAN+rVV10, 0.35 (39%) in optB88-vdW and 0.16 (18%) in RPBE. On average rev-vdW-DF2 put the 7 from the gas 0.56 eV (77%) too low, the 5 splittings on the surface 0.29 eV (31%) too low and the 3 recombinations 0.28 eV (22%) too high. In rev-vdW-DF2, 29 differences between them of over 0.2 eV (0.87 on average) were 58% off, and 86% had the right sign. So rev-vdW-DF2 missed our pass mark (0.2 eV and 25%, with differences under 50% off and 85% right in sign). RPBE met it. Trends between faces are barely tested. No measured case had a halogen, a precursor or a large ligand, or was on Mo or a silicide.", "In all 26 whole reactions that were checked against tabulated enthalpies (of metal halides, carbonyls and RuO₄), all four methods put the way from the gaseous precursor to the film too far uphill, by a mean 1.6 to 1.9 eV a molecule (47% to 57% of the mean size). Their spread doesn't show this error, and how it's shared among the steps is unknown.", "That check is of clean faces. Among spectators only two values were checked, water's binding among O on Ru and CO's barrier to burning among O on Rh (with 0.44 of a layer, against the measured 0.5), and the mean absolute error was 0.18 eV (20% of the mean size) in rev-vdW-DF2, 0.33 (37%) in r²SCAN+rVV10, 0.18 (21%) in optB88-vdW and 0.27 (30%) in RPBE. These are too few for a pass.", "A lower arrangement may exist. A fragment that is no step's reactant has seldom had such a start.", "Of 161 random states and tops on covered faces, a search twice as long from another seed found one lower by over 0.1 eV for 29 (18%), by 1.12 eV at most, and only a higher one for 25. It found one for 1 of the 2 that had none.", "In 14 random cases with no spin in the narrower cells, VASP's r²SCAN+rVV10 gave the saddles' heights over their two ends within 0.008 eV of this program's on average (1.0% of their mean size), and 0.04 eV at worst."], "outcome": "The top is a saddle that was converged on DFT's forces, with a negative curvature along its mode. DFT relaxations from its two sides gave the structures before and after it. Those could stop at 0.05 eV/Å, so either may be a shelf and no true minimum.", "top_above_the_reactants_eV": {"covered": {"rev-vdW-DF2": 0.59, "r²SCAN+rVV10": 0.56, "optB88-vdW": 0.7, "RPBE": 0.69, "range": "0.14 eV, 22% of their mean size (0.14 eV without RPBE)"}, "clean": {"rev-vdW-DF2": 0.29, "r²SCAN+rVV10": 0.25, "optB88-vdW": 0.35, "RPBE": 0.46}}, "top_above_the_free_molecule_eV": {"covered": {"rev-vdW-DF2": -0.54, "r²SCAN+rVV10": -1.05, "optB88-vdW": -0.67, "RPBE": 3.38, "range": "4.43 eV, 314% of their mean size (0.51 eV without RPBE)", "signs": "differ, but only by RPBE's"}, "clean": {"rev-vdW-DF2": -2.53, "r²SCAN+rVV10": -3.06, "optB88-vdW": -2.29, "RPBE": 0.12}}, "rise_of_the_top_from_the_clean_face_eV": {"rev-vdW-DF2": 1.98, "r²SCAN+rVV10": 2.01, "optB88-vdW": 1.63, "RPBE": 3.26, "range": "1.63 eV, 73% of their mean size (0.38 eV without RPBE)", "signs": "agree"}, "rates": {"about": "By transition-state theory, at kT/h over the highest in free energy of the top and the two sides, with no tunnelling, diffusion or count of equivalent paths. Where two fragments meet, a constant is per site, and is to be multiplied by both coverages. The adsorbate's atoms vibrate harmonically on a rigid slab, with imaginary modes and those under 50 cm⁻¹ raised to that, which understates the entropy of what is loosely bound. They leave out the layer's own vibrations and the entropy of its arrangements. The products apart have no energy here, so no rise to them is counted.", "°C": [200, 300, 400], "forward": {"rev-vdW-DF2_zero_point_change_to_the_top_eV": -0.15, "rev-vdW-DF2_prefactor_over_the_top_at_300_°C_per_s": "1.2e+13", "log10_rate_constant_per_s": {"rev-vdW-DF2": [8.3, 9.2, 9.8], "r²SCAN+rVV10": [8.6, 9.5, 10.1], "optB88-vdW": [7.2, 8.3, 9.1], "RPBE": [7.3, 8.4, 9.1], "range": [1.4, 1.2, 1.0], "range_without_RPBE": [1.4, 1.2, 1.0]}}, "from_the_gas": {"about": "Of an ideal gas that is trapped at every collision, and then either leaves or takes this step, on 15 sites a nm². It assumes a free way to where the path begins, which may be a ready hole in the layer, so the real chance may be orders of magnitude lower.", "collisions_per_site_and_s_at_10_Pa": [5100.0, 4600.0, 4300.0], "log10_chance_per_collision_if_the_way_in_is_free": {"rev-vdW-DF2": [-1.2, -2.3, -3.0], "r²SCAN+rVV10": [0.0, 0.0, -0.1], "optB88-vdW": [-0.2, -1.2, -2.1], "RPBE": [-42.9, -36.8, -32.4], "range": [42.9, 36.8, 32.3], "range_without_RPBE": [1.2, 2.3, 2.9]}}}, "in_rev-vdW-DF2": {"apart": {"Ru(C2H5)Cp(CO)2*": "Ru to 3 Ru; C to 3 Ru (×2); O to 1 Ru (×2)"}, "along_the_path": {"before": {"eV_against_the_top_on_the_structures_mesh": -0.6, "parting_C2–H3_Å": 1.1, "bonded": "Ru to 3 Ru; C to 1 Ru; C to 3 Ru; O to 1 Ru"}, "top": {"eV_against_the_top_on_the_structures_mesh": 0.0, "parting_C2–H3_Å": 1.5, "bonded": "Ru to 3 Ru; C to 1 Ru (×2); H to 2 Ru; C to 3 Ru; O to 1 Ru"}, "after": {"eV_against_the_top_on_the_structures_mesh": -0.2, "parting_C2–H3_Å": 2.09, "bonded": "Ru to 3 Ru; C to 1 Ru (×2); H to 3 Ru; C to 3 Ru; O to 1 Ru"}}, "at_the_top": {"bonds_to_the_slab_Å": {"Ru1–Ru(s)": [2.78, 2.78, 2.84], "C2–Ru(s)": [2.21], "H3–Ru(s)": [1.74, 1.94], "C19–Ru(s)": [1.9], "C21–Ru(s)": [2.1, 2.15, 2.19], "O22–Ru(s)": [2.14]}, "own_bonds_Å": {"Ru1–C2": 2.12, "C2–C5": 1.51, "Ru1–C9": 2.23, "Ru1–C11": 2.27, "C9–C11": 1.43, "Ru1–C13": 2.34, "C11–C13": 1.42, "Ru1–C15": 2.33, "C13–C15": 1.42, "Ru1–C17": 2.25, "C9–C17": 1.42, "C15–C17": 1.43, "Ru1–C19": 2.24, "C19–O20": 1.2, "Ru1–C21": 1.99, "C21–O22": 1.27}, "bader_charge_e": -0.97, "bader_charges_e": {"Ru1": 0.66, "C2": -0.26, "C5": 0.03, "C9": -0.09, "C11": -0.1, "C13": -0.08, "C15": -0.11, "C17": -0.09, "C19": 0.67, "O20": -1.16, "C21": 0.32, "O22": -1.08}, "work_function_eV": {"the_layer_alone": 3.6, "with_it": 3.68}, "wavenumbers_cm-1": "566i 77 95 110 117 121 144 154 176 189 218 259 268 295 306 327 336 344 355 363 367 413 442 466 470 551 569 573 592 765 806 817 821 832 894 897 954 981 1001 1008 1031 1045 1052 1062 1122 1247 1256 1334 1346 1353 1358 1412 1420 1434 1451 1549 1695 2932 3016 3036 3058 3144 3160 3176 3186 3196", "to_the_nearest_spectators_Å": ["H16–H(l) 1.74", "H4–H(l) 1.88", "H8–H(l) 1.97"], "structure_Å": "Ru1 0.00 0.00 2.47; C2 -2.09 -0.34 2.47; H3 -3.05 -0.53 1.33; H4 -2.58 0.61 2.71; C5 -2.60 -1.42 3.41; H6 -2.52 -1.07 4.45; H7 -2.04 -2.36 3.31; H8 -3.66 -1.63 3.24; C9 0.15 -0.96 4.49; H10 -0.48 -1.79 4.77; C11 -0.11 0.44 4.69; H12 -1.00 0.88 5.13; C13 1.02 1.16 4.22; H14 1.12 2.24 4.23; C15 1.97 0.24 3.70; H16 2.93 0.48 3.27; C17 1.42 -1.07 3.86; H18 1.87 -2.00 3.54; C19 -0.70 2.07 1.99; O20 -1.13 2.71 2.91; C21 -0.06 -1.73 1.48; O22 -0.15 -2.87 2.02; Ru(s) -1.63 -0.71 0.34; Ru(s) 1.04 -0.73 0.00; Ru(s) -0.31 1.65 0.18; Ru(s) -4.40 -0.79 -0.04; Ru(s) -0.31 -3.17 -0.09; H(l) 4.17 1.40 2.47; H(l) -3.42 2.01 1.79; H(l) -4.93 -1.07 1.85"}}, "notes": ["Ru(C2H5)Cp(CO)2* is bound differently on the clean face (Ru to 3 Ru; C to 3 Ru (×2); O to 1 Ru (×2)), so the two faces' values are of unlike states.", "In RPBE the reactant lies above the free molecule at this structure, so barriers and rates from that state mean little there."], "doubts": ["The barrier to getting through the layer from the gas has no estimate here, and may be what limits this step."], "run_times": ["a search for a fragment's layers with the learned potential PET-MAD (226 atoms): 10,704 s on 16 vCPUs (Intel Xeon).", "anneals by molecular dynamics, and relaxations with a learned potential, and not DFT (156 atoms): 127 s on one shared H100.", "relaxations with a learned potential, and not DFT (156 atoms): 4 s on one shared H100.", "rev-vdW-DF2 relaxation of a slab in our DFT code, 5 runs (156 atoms): 301 to 2,273 s each on 16 vCPUs (AMD EPYC, Intel Xeon).", "rev-vdW-DF2 single point on a slab in our DFT code, with a search for lower electronic states, 3 runs (156 to 178 atoms): 60 to 1,471 s each on 16 vCPUs (AMD EPYC, Intel Xeon).", "a search for a fragment's poses with the learned potential PET-MAD (122 atoms): 853 s on 16 vCPUs (AMD EPYC).", "a search for a step's saddles with the learned potential PET-MAD, 2 runs (122 to 178 atoms): 902 to 3,791 s each on 16 vCPUs (AMD EPYC, Intel Xeon).", "a search for a fragment's poses among spectators with the learned potential PET-MAD (178 atoms): 3,272 s on 16 vCPUs (Intel Xeon).", "rev-vdW-DF2 search for a saddle and its ends in our DFT code, with the learned potential PET-MAD choosing the steps (178 atoms): 11,145 s on 16 vCPUs (Intel Xeon).", "r²SCAN+rVV10 single point on a slab in our DFT code, with a search for lower electronic states, 2 runs (156 to 178 atoms): 555 to 933 s each on 16 vCPUs (AMD EPYC, Intel Xeon).", "optB88-vdW single point on a slab in our DFT code, with a search for lower electronic states, 2 runs (156 to 178 atoms): 372 to 422 s each on 16 vCPUs (Intel Xeon).", "RPBE single point on a slab in our DFT code, with a search for lower electronic states, 2 runs (156 to 178 atoms): 115 to 134 s each on 16 vCPUs (AMD EPYC, Intel Xeon).", "rev-vdW-DF2 force constants of an adsorbate by finite differences in our DFT code, 4 runs (178 atoms): 1,693 to 3,359 s each on 16 vCPUs (AMD EPYC, Intel Xeon)."]}